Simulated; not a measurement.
{"formula": "La2Pd3PtSb4", "space_group": "P-4m2", "property": "optical response and colour of a metal", "method": {"name": "r²SCAN", "program": "dft", "known_error": "In our tests on 21 metals, its reflectance near 633 nm missed the measured one by 4 percentage points in the median, but by 19 to 28 in copper, TiN and AuAl₂, and in an earlier test by 38 in VN."}, "notes": ["The spectrum is that of independent particles, without local fields or spin–orbit coupling. The free electrons' damping isn't calculated, but taken as 0.1 eV. The transitions between bands are smeared by 0.1 eV, and their lifetimes, which would smooth peaks and dips, are left out.", "A reflectance is a flat surface's at normal incidence, and the colour is that of its mirror reflection in daylight. They and ε are means over polarisations. The film is free-standing and has that mean ε, and the sunlight is AM1.5G. The sphere is far smaller than the wavelength, and a value for a range is a mean over photon energy.", "r²SCAN misplaces the f levels of La, so the transitions from or to them are unreliable.", "The lowest plasmon is taken as the first energy at which ε₁ rises through zero with an ε₂ under 2, or under 5 if that zero is sharp. The strongest peak of energy loss can lie far higher. Over 8 eV ε₁ often grazes zero, so the plasmon can be many eV wide, and another zero could have counted. Its energy hasn't been tested against measurement."], "structure": {"cell": {"a": 4.698, "c": 10.412}, "sites": [["La", "2g", 0, 0.5, 0.2398], ["Pd", "1a", 0, 0, 0], ["Pd", "2g", 0, 0.5, 0.6237], ["Pt", "1b", 0.5, 0.5, 0], ["Sb", "1c", 0.5, 0.5, 0.5], ["Sb", "1d", 0, 0, 0.5], ["Sb", "2g", 0, 0.5, 0.8734]], "relaxed_in": "r²SCAN", "starting_structure": "a calculated one from the Alexandria database"}, "values": {"unscreened_plasma_energy_of_free_electrons_eV": 3.83, "least_unscreened_plasma_energy_over_polarisations_eV": 2.99, "polarisation_of_plasmon_and_onset": "across c", "lowest_plasmon_eV": 14.0, "interband_onset_eV": null, "reflectance_percent": {"450 nm": 46, "550 nm": 50, "633 nm": 50, "650 nm": 49}, "permittivity_at_633_nm": {"ε1": 1.7, "ε2": 17}, "interband_ε2": {"0.5 eV": 60, "0.75 eV": 48, "1 eV": 28, "1.25 eV": 17, "1.5 eV": 14, "2 eV": 17, "3 eV": 10, "5 eV": 7.9}, "colour_CIELAB": {"L*": 76, "a*": -2, "b*": 4, "C*": 4}, "sunlight_absorbed_by_an_opaque_piece_percent": 45, "daylight_through_a_10_nm_film_percent": 28, "width_of_hyperbolic_range_eV": 0.0, "absorption_of_a_small_sphere_in_water_um2_per_um3": {"400 to 700 nm": 18, "700 to 1350 nm": 7.6}, "mean_interband_ε2_from_800_to_2500_nm": 31}, "ground_state": {"method": "r²SCAN", "program": "dft", "energy_above_hull_meV_per_atom": 23, "magnetic_order": "none"}, "notes_on_the_results": {"notes": ["The free electrons' plasma energy is 3.83 eV (4.2 across c and 3.0 along c). The plasmon is given for light polarised across c, where the crystal conducts best. That polarisation's ε₁ first rises through zero at 1.65 eV, but with an ε₂ of 17 that is too damped to count as a plasmon. The lowest zero that is sharp, or has little loss, is the plasmon at 14.00 eV.", "For light polarised across c, the ε₂ of the transitions between bands is already over 1 at 0.3 eV, the lowest energy that is looked at, so no onset is given. A clear window, in which it stays under 1 just above the plasmon, is looked for only where the plasmon lies under 5 eV.", "At 633 nm, depending on the polarisation, it reflects 52% across c and 44% along c, a contrast of 8 points.", "The absorption of a small sphere of it in water has no strong, clear peak between 0.5 and 5 eV, but rises to 50 μm² per μm³ by 5 eV. The sphere's plasmon needs ε₁ near −3.5 and a small ε₂.", "From 3.24 eV to 4.27 eV, ε₁ is negative for one polarisation and positive for another, and that is the widest of several such stretches. But to count as hyperbolic it has to be larger in size than ε₂ in both, and no such range is 0.05 eV wide. Within that stretch it comes nearest at 3.80 eV, where ε is −1.2 + 8.7i across c and 1.8 + 8.9i along c."]}, "run_times": {"this_property": ["r²SCAN single point with independent-particle optics (10 atoms, 294 k-points, 147-point k-mesh for the optics, 187 bands, k·p interpolation between the k-points): 2.8 min on 4 vCPUs (AMD EPYC)."]}}